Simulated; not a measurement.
{"formula": "EuRhO3", "space_group": "Pnma", "property": "Mössbauer parameters", "of": {"nucleus": "151Eu"}, "method": {"name": "r²SCAN", "program": "dft", "known_error": "In our tests its isomer shifts missed 26 measured ones by 1.3 mm/s on average, of a range of 14."}, "notes": ["The parameters are for atoms at rest. Velocities are for the γ ray of 21.54 keV. The coupling is eQVzz, for the ground level's tabulated quadrupole moment Q of +903 mb (Stone, IAEA, INDC(NDS)-0833, 2021).", "The isomer shift is against EuF₃, from the density at the nucleus by a straight line that is fitted to the measured shifts of 26 sites. It spreads the shifts of Eu(II) about half as widely again as they are measured. For Eu(III) it has held only in oxides and a fluoride. Beside Cl and Br, r²SCAN left that ion partly divalent, and its shift 4 mm/s too low. We haven't compared this nucleus's calculated couplings with measured ones.", "Spin–orbit coupling is left out, which can move the gradients at and beside Eu. In our tests it moved some heavy elements' by next to nothing, and Bi's in Bi₂Se₃ by over half.", "The gradients are those of the magnetic state, whose order, uneven filling of the orbitals or slight distortion can give a site a gradient or an asymmetry that the structure's symmetry forbids.", "The remaining notes are on the crystal's structure and ground state.", "r²SCAN puts Eu's filled 4f levels too high, which narrows the gap of a compound of divalent Eu or closes it, and its volume can be 5% too small. It also binds trivalent Eu too weakly, by about 0.6 eV for each Eu atom beyond its usual error, in our test against measurement.", "Beside the open 4f shell of trivalent Ce, Eu or Yb, the gap in r²SCAN usually opens at the 4f levels, and was 4 to 8 times too narrow in our tests on five oxides.", "r²SCAN can choose the wrong magnetic order, or give one to a crystal that really has none."], "caution": "The crystal's structure or ground state is in some doubt; see the notes after the results.", "values": {"sites": {"Eu": {"isomer_shift_mm_per_s": -1.1, "quadrupole_coupling_mm_per_s": null}}}, "structure": {"cell": {"a": 5.745, "b": 7.695, "c": 5.363}, "sites": [["Eu", "4c", 0.0771, 0.25, 0.4754], ["Rh", "4a", 0, 0, 0], ["O", "4c", 0.4645, 0.25, 0.6126], ["O", "8d", 0.1954, 0.5546, 0.6869]], "relaxed_in": "r²SCAN", "starting_structure": "a measured one from the Crystallography Open Database"}, "ground_state": {"method": "r²SCAN", "program": "dft", "energy_above_hull_meV_per_atom": 0, "magnetic_order": "ferromagnetic", "kind_of_order_is_decided_in_this_method": false}, "notes_on_the_results": {"notes": ["At Eu the calculation gives a quadrupole coupling eQVzz of −9.03 mm/s, from Vzz = −7.19 towards a neighbouring O and η = 0.57, with Vzz in 10²¹ V/m².", "No quadrupole coupling is given as a value, since the f shell isn't half full, and this calculation can't be relied on for which of its orbitals are filled.", "No hyperfine field is given, since in our tests at Eu and Gd its contact part was 3 to 8 times the whole measured field.", "The remaining notes are on the crystal's structure and ground state.", "Learned potentials relaxed some other structures of this formula and put them higher, and DFT didn't calculate them, so one may still be lower.", "Its Eu has a moment of about 6 μB, which marks it as trivalent, or nearly so. The real trivalent ion has no moment in its ground state, since its orbital moment, which is left out here, cancels its spin. r²SCAN also puts its one empty majority-spin 4f level at or just above the Fermi level, which closes any real gap or makes it far too narrow.", "The magnetic order is undecided, since an order that lay near or below parallel spins in rougher runs has no final run on this structure.", "A distortion to a lower symmetry shifts atoms by up to 0.04 Å, which is averaged out in the structure that is given."]}, "run_times": {"this_property": ["r²SCAN single point with electric field gradients, 2 runs (20 atoms, spin-polarised): 4.4 min (392 k-points) and 7.0 min (768 k-points) on 16 vCPUs (AMD EPYC)."]}}